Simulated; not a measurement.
{"formula": "C14H12BrNO4", "space_group": "C2", "property": "electric field gradients and quadrupole couplings", "method": {"name": "r²SCAN+rVV10", "program": "dft", "known_error": "In our tests on 74 crystals, 83 quadrupole couplings of various elements lay typically 10% from the measured ones, and within 25% four times in five, though small ones can be far off."}, "notes": ["The gradients are for atoms at rest. Vzz is the tensor's principal value of largest size. A coupling is the size of eQVzz/h, for the isotope's tabulated quadrupole moment Q (Stone, IAEA, INDC(NDS)-0833, 2021). A site's number counts its element's sites in the structure's order.", "Our tests had no ²H, and no ¹⁴N in a molecule. Where water or a CH₃, NH₃ or NH₄ group turns, a measured coupling is an average, and can be far smaller.", "The remaining notes are on the crystal's structure and ground state.", "In a crystal of molecules, the gap in r²SCAN+rVV10 was typically 35 to 45% narrower than by G₀W₀ in our tests."], "caution": "Some of these results are doubtful; see the notes after them.", "values": {"sites": {"C1": {"Vzz_1e21_V_per_m2": 3.21, "asymmetry": 0.16}, "C2": {"Vzz_1e21_V_per_m2": 3.2, "asymmetry": 0.18}, "C3": {"Vzz_1e21_V_per_m2": 2.61, "asymmetry": 0.13}, "C4": {"Vzz_1e21_V_per_m2": 2.88, "asymmetry": 0.07}, "C5": {"Vzz_1e21_V_per_m2": 1.89, "asymmetry": 0.6}, "C6": {"Vzz_1e21_V_per_m2": 2.95, "asymmetry": 0.2}, "C7": {"Vzz_1e21_V_per_m2": 3.63, "asymmetry": 0.72}, "C8": {"Vzz_1e21_V_per_m2": 3.79, "asymmetry": 0.33}, "C9": {"Vzz_1e21_V_per_m2": -2.96, "asymmetry": 0.35}, "C10": {"Vzz_1e21_V_per_m2": 2.94, "asymmetry": 0.14}, "C11": {"Vzz_1e21_V_per_m2": 2.52, "asymmetry": 0.1}, "C12": {"Vzz_1e21_V_per_m2": -3.55, "asymmetry": 0.79}, "C13": {"Vzz_1e21_V_per_m2": 2.79, "asymmetry": 0.27}, "C14": {"Vzz_1e21_V_per_m2": 2.47, "asymmetry": 0.19}, "H1": {"Vzz_1e21_V_per_m2": 2.88, "asymmetry": 0.04, "isotope": "2H", "quadrupole_coupling_size_MHz": 0.199, "highest_NQR_line_MHz": 0.151}, "H2": {"Vzz_1e21_V_per_m2": 2.87, "asymmetry": 0.08, "isotope": "2H", "quadrupole_coupling_size_MHz": 0.198, "highest_NQR_line_MHz": 0.152}, "H3": {"Vzz_1e21_V_per_m2": 2.88, "asymmetry": 0.05, "isotope": "2H", "quadrupole_coupling_size_MHz": 0.199, "highest_NQR_line_MHz": 0.152}, "H4": {"Vzz_1e21_V_per_m2": 2.67, "asymmetry": 0.06, "isotope": "2H", "quadrupole_coupling_size_MHz": 0.185, "highest_NQR_line_MHz": 0.141}, "H5": {"Vzz_1e21_V_per_m2": 2.87, "asymmetry": 0.07, "isotope": "2H", "quadrupole_coupling_size_MHz": 0.199, "highest_NQR_line_MHz": 0.152}, "H6": {"Vzz_1e21_V_per_m2": 2.24, "asymmetry": 0.07, "isotope": "2H", "quadrupole_coupling_size_MHz": 0.155, "highest_NQR_line_MHz": 0.119}, "H7": {"Vzz_1e21_V_per_m2": 2.78, "asymmetry": 0.07, "isotope": "2H", "quadrupole_coupling_size_MHz": 0.192, "highest_NQR_line_MHz": 0.148}, "H8": {"Vzz_1e21_V_per_m2": 2.45, "asymmetry": 0.05, "isotope": "2H", "quadrupole_coupling_size_MHz": 0.17, "highest_NQR_line_MHz": 0.129}, "H9": {"Vzz_1e21_V_per_m2": 1.4, "asymmetry": 0.13, "isotope": "2H", "quadrupole_coupling_size_MHz": 0.097, "highest_NQR_line_MHz": 0.076}, "H10": {"Vzz_1e21_V_per_m2": 2.86, "asymmetry": 0.07, "isotope": "2H", "quadrupole_coupling_size_MHz": 0.197, "highest_NQR_line_MHz": 0.152}, "H11": {"Vzz_1e21_V_per_m2": 2.91, "asymmetry": 0.07, "isotope": "2H", "quadrupole_coupling_size_MHz": 0.201, "highest_NQR_line_MHz": 0.154}, "H12": {"Vzz_1e21_V_per_m2": 2.82, "asymmetry": 0.07, "isotope": "2H", "quadrupole_coupling_size_MHz": 0.195, "highest_NQR_line_MHz": 0.15}, "O1": {"Vzz_1e21_V_per_m2": -14.0, "asymmetry": 0.26, "isotope": "17O", "quadrupole_coupling_size_MHz": 8.68, "highest_NQR_line_MHz": 2.57}, "O2": {"Vzz_1e21_V_per_m2": -13.1, "asymmetry": 0.37, "isotope": "17O", "quadrupole_coupling_size_MHz": 8.14, "highest_NQR_line_MHz": 2.38}, "O3": {"Vzz_1e21_V_per_m2": 12.0, "asymmetry": 0.11, "isotope": "17O", "quadrupole_coupling_size_MHz": 7.46, "highest_NQR_line_MHz": 2.23}, "O4": {"Vzz_1e21_V_per_m2": 10.5, "asymmetry": 0.94, "isotope": "17O", "quadrupole_coupling_size_MHz": 6.47, "highest_NQR_line_MHz": 1.73}, "N": {"Vzz_1e21_V_per_m2": 3.07, "asymmetry": 0.35, "isotope": "14N", "quadrupole_coupling_size_MHz": 1.52, "highest_NQR_line_MHz": 1.27}, "Br": {"Vzz_1e21_V_per_m2": 72.1, "asymmetry": 0.07, "Vzz_axis": "towards a neighbouring C", "isotope": "79Br", "quadrupole_coupling_size_MHz": 538, "highest_NQR_line_MHz": 269}}}, "structure": {"cell": {"a": 12.641, "b": 7.541, "c": 14.251, "beta": 105.61}, "sites": [["C", "4c", 0.002, 0.0102, 0.227], ["C", "4c", 0.0253, 0.7519, 0.8749], ["C", "4c", 0.0303, 0.6496, 0.204], ["C", "4c", 0.0388, 0.9331, 0.8638], ["C", "4c", 0.0572, 0.9086, 0.307], ["C", "4c", 0.0724, 0.7265, 0.2953], ["C", "4c", 0.1026, 1, 0.4017], ["C", "4c", 0.1298, 0.6071, 0.3783], ["C", "4c", 0.17, 0.4601, 0.6831], ["C", "4c", 0.1795, 0.6405, 0.6688], ["C", "4c", 0.2104, 0.3837, 0.7744], ["C", "4c", 0.2295, 0.1702, 0.162], ["C", "4c", 0.2306, 0.7476, 0.7472], ["C", "4c", 0.2386, 0.9899, 0.1468], ["H", "4c", 0.0059, 0.1517, 0.7629], ["H", "4c", 0.041, 0.5084, 0.1949], ["H", "4c", 0.0586, 0.6897, 0.9454], ["H", "4c", 0.048, 0.2913, 0.6032], ["H", "4c", 0.0801, 1.0143, 0.9255], ["H", "4c", 0.1088, 0.4174, 0.5349], ["H", "4c", 0.1476, 0.6968, 0.5967], ["H", "4c", 0.1758, 0.2432, 0.5987], ["H", "4c", 0.2154, 0.979, 0.5278], ["H", "4c", 0.2047, 0.2416, 0.7839], ["H", "4c", 0.206, 0.932, 0.0754], ["H", "4c", 0.2394, 0.8882, 0.7363], ["O", "4c", 0.0732, 0.1488, 0.4192], ["O", "4c", 0.0756, 0.5476, 0.4318], ["O", "4c", 0.1786, 0.9086, 0.4636], ["O", "4c", 0.2301, 0.5703, 0.3837], ["N", "4c", 0.1219, 0.3469, 0.6003], ["Br", "4c", 0.1588, 0.3169, 0.0545]], "relaxed_in": "r²SCAN+rVV10", "starting_structure": "a measured one from the Crystallography Open Database"}, "ground_state": {"method": "r²SCAN+rVV10", "program": "dft", "energy_above_hull_meV_per_atom": 221, "magnetic_order": "none"}, "notes_on_the_results": {"notes": ["Among the atoms of Br, Vzz lies along 2 different directions.", "By Löwdin's projections, Br's p orbital along the axis of Vzz holds 1.22 electrons, and the two across it 1.94 each on average. These counts move charge from anions to cations, so they compare only between sites with like neighbours, and to about 0.03 electron. In our tests such counts followed large changes of a gradient, but not always those of about 10%.", "Where the asymmetry is near 1, Vzz's sign and axis say little.", "The remaining notes are on the crystal's structure and ground state.", "Its volume ends 7% smaller than in the measured structure from which it began. The calculation leaves out thermal and zero-point expansion."]}, "run_times": {"this_property": ["r²SCAN+rVV10 single point with electric field gradients (64 atoms, 64 k-points): 33 s on 16 vCPUs (Intel Xeon).", "r²SCAN+rVV10 single point (64 atoms, 64 k-points): 76 s on 16 vCPUs (Intel Xeon).", "Together these used 29 vCPU-minutes."]}}